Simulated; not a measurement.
{"formula": "Ca2Y", "space_group": "Cmcm", "property": "electric field gradients and quadrupole couplings", "method": {"name": "r²SCAN", "program": "dft", "known_error": "In our tests on 74 crystals, none a known magnet or with a U, 83 quadrupole couplings lay typically 10% from the measured ones, but small ones can be far off, and in four salts with nearly degenerate d orbitals Fe's Mössbauer splittings were mostly 1.6 to 3 times too large."}, "notes": ["The gradients are for atoms at rest. Vzz is the tensor's principal value of largest size. A coupling is the size of eQVzz/h, for the isotope's tabulated quadrupole moment Q (Stone, IAEA, INDC(NDS)-0833, 2021). A site's number counts its element's sites in the structure's order.", "The gradients are those of the magnetic state, whose order, uneven filling of the orbitals or slight distortion can give a site a gradient or an asymmetry that the structure's symmetry forbids. Where it makes a site's atoms differ, the largest is given. An NQR line leaves out the hyperfine field of that order, which would split it.", "The remaining notes are on the crystal's structure and ground state.", "r²SCAN can give a metal moments that are too large, or that the real one lacks, and can choose the wrong order."], "caution": "Some of these results are doubtful; see the notes after them.", "structure": {"cell": {"a": 3.794, "b": 20.106, "c": 6.105}, "sites": [["Ca", "4c", 0, 0.061, 0.25], ["Ca", "4c", 0, 0.3815, 0.25], ["Y", "4c", 0, 0.7246, 0.25]], "relaxed_in": "r²SCAN", "starting_structure": "a calculated one from the Alexandria database"}, "values": {"sites": {"Ca1": {"Vzz_1e21_V_per_m2": 1.02, "asymmetry": 0.63, "Vzz_axis": "at 34° to its shortest bond (to Ca)", "isotope": "43Ca", "quadrupole_coupling_size_MHz": 1.0, "highest_NQR_line_MHz": 0.206}, "Ca2": {"Vzz_1e21_V_per_m2": -0.44, "asymmetry": 0.68, "Vzz_axis": "at 39° to its shortest bond (to Y)", "isotope": "43Ca", "quadrupole_coupling_size_MHz": 0.433, "highest_NQR_line_MHz": 0.088}, "Y": {"Vzz_1e21_V_per_m2": -1.89, "asymmetry": 0.18}}}, "ground_state": {"method": "r²SCAN", "program": "dft", "energy_above_hull_meV_per_atom": 65, "magnetic_order": "antiferromagnetic"}, "notes_on_the_results": {"notes": ["At Y, a coarser mesh of k-points may change the gradient by up to a quarter, or by 0.04 × 10²¹ V/m² where it is small.", "The remaining notes are on the crystal's structure and ground state.", "Another structure of this formula, one built by analogy in space group P-3m1, lies 26 meV per atom below the crystal.", "In its magnetic order, a distortion strains the crystal by up to 0.6% and shifts atoms by up to 0.04 Å, which is averaged out in the structure that is given."]}, "run_times": {"this_property": ["r²SCAN single point with electric field gradients, 2 runs (12 atoms, spin-polarised): 71 s (240 k-points) and 2.2 min (480 k-points) on 16 vCPUs (AMD EPYC)."]}}